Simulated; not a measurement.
{"formula": "Cu5Au2Zn2", "space_group": "C2", "property": "plasma frequency and Fermi velocity", "method": {"name": "r²SCAN", "program": "The DFT code and BoltzTraP2 26.3.1", "known_error": "In our tests on 28 metals, its plasma frequencies missed the measured ones by 13% in the median and were mostly too high, most of all in the magnets Fe and FeSn, at 1.7 and 2.6 times the measured."}, "notes": ["BoltzTraP2 interpolated the bands from 15594 irreducible k-points. The sums over the Fermi surface are at 300 K, without spin–orbit coupling. The plasma frequency is Drude's, unscreened. All electrons are taken to have one mean free path λ, which isn't calculated. Correlations that make electrons heavier are left out."], "values": {"plasma_frequency_eV": 6.91, "rms_fermi_velocity_1e5_m_per_s": 9.64, "resistivity_times_mean_free_path_1e-16_ohm_m2": 10.3, "lowest_plasma_frequency_eV": 6.46, "highest_plasma_frequency_eV": 7.16, "resistivity_times_mean_free_path_along_best_axis_1e-16_ohm_m2": 9.65, "resistivity_times_mean_free_path_along_worst_axis_1e-16_ohm_m2": 11.7}, "structure": {"cell": {"a": 11.805, "b": 4.61, "c": 9.12, "beta": 104.52}, "sites": [["Cu", "4c", 0.061, 0.0111, 0.3803], ["Cu", "4c", 0.1099, 0.5022, 0.2778], ["Cu", "4c", 0.1656, 0.0248, 0.1665], ["Cu", "4c", 0.2239, 0.5, 0.0485], ["Cu", "4c", 0.2275, 0.672, 0.5558], ["Au", "2a", 0, 0.6769, 0], ["Au", "2b", 0, 0.5313, 0.5], ["Au", "4c", 0.1727, 0.1641, 0.6713], ["Zn", "4c", 0.0563, 0.1752, 0.8888], ["Zn", "4c", 0.1169, 0.6727, 0.7804]], "relaxed_in": "r²SCAN", "starting_structure": "a calculated one from the Alexandria database"}, "ground_state": {"method": "r²SCAN", "program": "dft", "energy_above_hull_meV_per_atom": 34, "magnetic_order": "none"}, "notes_on_the_results": {"notes": ["The plasma frequency is 7.16 eV normal to the bc plane, 7.10 along b and 6.46 along c, with a root mean square of 6.91. On their own k-mesh, these sums have 0.26 states per eV and atom at the Fermi level.", "The resistivity times λ is 9.65 × 10⁻¹⁶ Ω m² along b, 9.82 at 3° from the normal to the bc plane and 11.7 at 3° from c, with a harmonic mean of 10.3."]}, "run_times": {"this_property": ["r²SCAN single point with band energies, 49 runs (18 atoms, 200 k-points): from 47 s (bands at 86 k-points) to 6.0 min (bands at 577 k-points) on 16 vCPUs (Intel Xeon), summing to 2.5 h.", "BoltzTraP2, band interpolation and Boltzmann transport, 4 runs (18 atoms, 7 bands): from 7 s (86 irreducible k-points) to 19 s (1,842 irreducible k-points) on 4 vCPUs (AMD EPYC), summing to 49 s.", "BoltzTraP2, band interpolation and Boltzmann transport, 2 runs (18 atoms, 7 bands): 79 s (5,305 irreducible k-points) and 14 min (15,594 irreducible k-points) on 32 vCPUs.", "Together these used 48 vCPU-hours."]}}